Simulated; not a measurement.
{"formula": "CsRb4K3I8", "space_group": "R-3m", "property": "phonon spectrum", "method": {"name": "harmonic phonons by finite displacements in r²SCAN+rVV10", "program": "The DFT code for the forces and phonopy 4.13 for the interpolation, with our own scripts for the force constants and sums", "known_error": "In our tests of r²SCAN on insulators without moments, the highest optical frequency at Γ, without any longitudinal shift, was typically 1.3% from the measured one (91 crystals) and the entropy at 298 K 1.2% (62), with nine in ten within about 6 and 4%, but one soft polar mode was 30% too low."}, "notes": ["The force constants are from frozen waves at 2 distinct wavevectors, on a superlattice that is at least 14 Å across.", "The LO–TO splitting is from Born charges and ε∞ found by perturbation theory with r²SCAN.", "The optical frequencies at Γ are without the shift of the longitudinal modes.", "The sums over the modes are given whether or not the crystal survives to each temperature, and leave out anharmonicity and thermal expansion.", "An instability between the calculated wavevectors could be missed, as could a weak one to a uniform strain.", "The Debye temperature is that of a Debye spectrum with the same mean frequency, and can lie far from the usual one, which rests on the sound waves.", "The dispersion's lines are in the reciprocal axes of the conventional cell, and run from Γ up to the wave that doubles the primitive cell. A point with * is interpolated, which is least sure for the lowest branches, and can make a real mode imaginary. At ζ = 0 the longitudinal modes have their shift for that direction.", "Wavevectors q are in the reciprocal axes of the conventional cell.", "The values leave out spin–orbit coupling.", "The remaining notes are on the crystal's structure and ground state.", "The gap of a halide in r²SCAN+rVV10 is typically 25 to 35% too narrow, by our tests.", "With spin–orbit coupling a gap in r²SCAN+rVV10 is usually too narrow, so it needn't be nearer the real one than the gap without."], "structure": {"cell": {"a": 10.259, "c": 25.094}, "sites": [["Cs", "3a", 0, 0, 0], ["Rb", "3b", 0, 0, 0.5], ["Rb", "9d", 0.5, 0, 0.5], ["K", "9e", 0.5, 0, 0], ["I", "6c", 0, 0, 0.2538], ["I", "18h", 0.1606, 0.8394, 0.5844]], "relaxed_in": "r²SCAN+rVV10", "starting_structure": "a calculated one from the Alexandria database"}, "values": {"has_imaginary_modes": false, "highest_frequency_cm-1": 124, "optical_frequencies_at_gamma_cm-1": [22, 22, 22, 25, 25, 25, 44, 44, 44, 49, 50, 50, 51, 51, 51, 63, 63, 63, 67, 67, 68, 68, 69, 69, 69, 69, 70, 70, 77, 81, 82, 82, 83, 95, 95, 95, 96, 96, 98, 99, 99, 109, 109, 110, 114], "highest_longitudinal_frequency_at_gamma_cm-1": 124, "frequencies_at_zone_boundary_cm-1": {"q = (0, 1/2, 1)": [17, 17, 18, 18, 24, 30, 30, 32, 33, 33, 38, 39, 49, 50, 50, 53, 56, 56, 58, 59, 60, 67, 68, 69, 69, 70, 70, 72, 73, 74, 80, 80, 80, 81, 82, 82, 95, 97, 97, 98, 99, 99, 102, 102, 104, 106, 107, 109]}, "dispersion_cm-1": {"(ζ, 0, 0)": {"ζ = 0": [0, 0, 0, 22, 22, 22, 25, 25, 25, 43, 44, 44, 49, 50, 50, 51, 51, 51, 63, 63, 63, 67, 67, 68, 69, 69, 69, 69, 69, 69, 70, 77, 81, 82, 83, 84, 95, 95, 96, 96, 98, 99, 99, 107, 109, 110, 114, 121], "ζ = 3/4*": [14, 25, 28, 31, 34, 36, 37, 39, 40, 40, 41, 41, 42, 45, 45, 46, 46, 49, 53, 54, 56, 56, 57, 71, 71, 72, 72, 73, 73, 74, 77, 79, 80, 86, 86, 89, 94, 94, 95, 95, 97, 98, 98, 104, 104, 107, 111, 117], "ζ = 3/2": [17, 17, 18, 18, 24, 30, 30, 32, 33, 33, 38, 39, 49, 50, 50, 53, 56, 56, 58, 59, 60, 67, 68, 69, 69, 70, 70, 72, 73, 74, 80, 80, 80, 81, 82, 82, 95, 97, 97, 98, 99, 99, 102, 102, 104, 106, 107, 109]}, "(ζ, ζ, 0)": {"ζ = 0": [0, 0, 0, 22, 22, 22, 25, 25, 25, 43, 44, 44, 49, 50, 50, 51, 51, 51, 63, 63, 63, 67, 67, 68, 69, 69, 69, 69, 69, 69, 70, 77, 81, 82, 83, 84, 95, 95, 96, 96, 98, 99, 99, 107, 109, 110, 114, 121], "ζ = 1/3*": [19, 26, 27, 28, 29, 31, 33, 37, 39, 39, 40, 42, 42, 45, 46, 49, 51, 55, 55, 56, 57, 58, 58, 70, 71, 72, 73, 74, 75, 75, 77, 78, 79, 80, 85, 88, 95, 96, 96, 98, 98, 98, 100, 103, 104, 108, 109, 113], "ζ = 1/2": [17, 17, 18, 18, 24, 30, 30, 32, 33, 33, 38, 39, 49, 50, 50, 53, 56, 56, 58, 59, 60, 67, 68, 69, 69, 70, 70, 72, 73, 74, 80, 80, 80, 81, 82, 82, 95, 97, 97, 98, 99, 99, 102, 102, 104, 106, 107, 109]}, "(0, 0, ζ)": {"ζ = 0": [0, 0, 0, 22, 22, 22, 25, 25, 25, 43, 43, 44, 49, 50, 50, 51, 51, 51, 63, 63, 63, 67, 67, 69, 69, 69, 69, 69, 69, 69, 69, 77, 82, 82, 83, 88, 95, 95, 95, 96, 96, 99, 99, 105, 109, 109, 113, 124], "ζ = 3/4*": [17, 17, 21, 28, 28, 29, 31, 32, 32, 45, 45, 45, 45, 45, 45, 48, 48, 51, 57, 58, 58, 58, 58, 62, 70, 70, 71, 72, 72, 77, 77, 78, 83, 83, 84, 89, 94, 94, 95, 95, 95, 98, 98, 105, 107, 107, 111, 122], "ζ = 3/2*": [31, 31, 33, 33, 35, 38, 38, 39, 39, 39, 40, 43, 45, 46, 46, 46, 46, 46, 51, 51, 51, 51, 53, 53, 71, 71, 73, 74, 74, 78, 78, 79, 86, 86, 87, 88, 94, 94, 95, 95, 95, 95, 95, 105, 105, 105, 109, 120]}}, "density_of_states": {"bin_width_cm-1": 10, "percent_of_modes": [0, 2, 7, 11, 14, 11, 5, 16, 8, 14, 8, 3, 0]}, "mean_frequency_cm-1": 66, "mean_frequency_by_element_cm-1": {"Cs": 62, "Rb": 69, "K": 95, "I": 54}, "debye_temperature_of_the_mean_frequency_K": 127, "widest_gap_cm-1": 0, "zero_point_energy_meV_per_atom": 12.3, "vibrational_free_energy_meV_per_atom": {"50 K": 9, "100 K": -3, "200 K": -43, "298 K": -96, "600 K": -302, "1000 K": -635}, "vibrational_entropy_J_per_K_mol_atoms": {"50 K": 15.3, "100 K": 29.8, "200 K": 46.3, "298 K": 56.2, "600 K": 73.5, "1000 K": 86.2}, "isochoric_heat_capacity_J_per_K_mol_atoms": {"50 K": 18.3, "100 K": 22.9, "200 K": 24.4, "298 K": 24.7, "600 K": 24.9, "1000 K": 24.9}, "isochoric_specific_heat_at_298_K_J_per_g_K": 0.246, "mean_on_site_force_constant_N_per_m": {"Cs": 36, "Rb": 26, "K": 22, "I": 26}, "rms_displacement_along_one_axis_at_298_K_Å": {"Cs": 0.184, "Rb": 0.192, "K": 0.197, "I": 0.192}, "rms_displacement_along_one_axis_at_0_K_Å": {"Cs": 0.051, "Rb": 0.059, "K": 0.072, "I": 0.055}, "rms_displacement_by_axis_at_298_K_Å": {"Cs": {"c": 0.187, "perpendicular to c": 0.183}, "Rb": {"c": 0.191, "perpendicular to c": 0.193}, "K": {"c": 0.196, "perpendicular to c": 0.198}, "I": {"c": 0.192, "perpendicular to c": 0.193}}}, "ground_state": {"method": "r²SCAN+rVV10", "program": "dft", "energy_above_hull_meV_per_atom": 13, "magnetic_order": "none"}, "notes_on_the_results": {"notes": ["The zone's boundary is listed only where a wave doubles the cell. The softest mode there has 57% of its kinetic energy on I, 20% on Cs and 19% on Rb.", "The spectrum has no gap wider than 6 cm⁻¹."]}, "run_times": {"this_property": ["r²SCAN+rVV10 single point (16 atoms, 16 k-points): 31 s on 4 vCPUs (Intel Xeon).", "r²SCAN+rVV10 single point, 33 runs: from 12 s (16 atoms, 16 k-points) to 42 s (32 atoms, 8 k-points) on 16 vCPUs (Intel Xeon), summing to 12 min.", "r²SCAN DFPT permittivity and Born charges with their ground state (16 atoms, 16 k-points, further k-points of its own for the field's response): 63 s on 16 vCPUs (Intel Xeon).", "phonopy, phonon spectrum and thermal properties from given force constants (16 atoms): 3 s on 4 vCPUs (Intel Xeon).", "phonopy, phonon density of states from given force constants (16 atoms): 1 s on 4 vCPUs (Intel Xeon).", "phonopy, phonon dispersion from given force constants (16 atoms): 1 s on 4 vCPUs (Intel Xeon).", "Together these used 3.6 vCPU-hours."]}}